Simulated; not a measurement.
{"formula": "Ta2B", "space_group": "I4/mcm", "property": "lattice thermal conductivity", "of": {"temperature_K": 300}, "method": {"name": "harmonic phonons by finite displacements in r²SCAN", "program": "Our DFT code for the forces and phonopy 4.13 for the interpolation, with our own scripts for the force constants and sums", "known_error": "In our tests of r²SCAN, 11 of 136 crystals with a measured structure had an imaginary mode, and in 7 crystals whose lowest mode was at 20i to 73i cm⁻¹, VASP's lay within 9 cm⁻¹ of it."}, "notes": ["The electrons are smeared by 0.15 eV, which weakens any anomaly that comes from the Fermi surface.", "In a metal an imaginary mode can depend on the functional: in our test on a compound without moments, one of about 70i cm⁻¹ in r²SCAN was a real 75 in PBEsol.", "The k-points can move a metal's low modes far: in our tests a denser mesh raised one by half in one metal, and made a large imaginary one real in another.", "The values leave out spin–orbit coupling."], "caution": "Some of these results are doubtful; see the notes after them.", "structure": {"cell": {"a": 5.787, "c": 4.865}, "sites": [["Ta", "8h", 0.1667, 0.6667, 0], ["B", "4a", 0, 0, 0.25]], "relaxed_in": "r²SCAN", "starting_structure": "a measured one from the Crystallography Open Database"}, "values": {"conductivity_W_per_m_K": null}, "ground_state": {"method": "r²SCAN", "program": "our DFT code", "energy_above_hull_meV_per_atom": 33, "magnetic_order": "none"}, "notes_on_the_results": {"notes": ["No conductivity was calculated, since the Boltzmann equation needs every phonon to be real.", "The imaginary modes weren't calculated again with more k-points, although too few can make one where the bands are steep.", "There are imaginary modes at 2 of the 4 wavevectors that were calculated. The lowest calculated mode is 151i cm⁻¹ at Γ. It has 54% of its kinetic energy on B and 46% on Ta. B moves furthest. So the crystal, as calculated, would distort at 0 K, unless zero-point motion prevents it. Heat can make such a structure stable, which harmonic phonons can't show."]}, "run_times": {"this_property": ["Our DFT code, r²SCAN single point (6 atoms, 1,152 k-points): 9 s on 4 vCPUs (AMD EPYC).", "Our DFT code, r²SCAN single point, 14 runs: from 13 s (6 atoms, 1,152 k-points) to 65 s (12 atoms, 576 k-points) on 16 vCPUs, summing to 5.7 min.", "phonopy, phonon spectrum and thermal properties from given force constants (6 atoms): 2 s on 4 vCPUs (AMD EPYC).", "phonopy, phonon density of states from given force constants (6 atoms): 2 s on 4 vCPUs (AMD EPYC).", "Together these used 92 vCPU-minutes."]}}